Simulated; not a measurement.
{"film": "amorphous In–Ga–Zn oxide (In:Ga:Zn = 1:4:1)", "defect": "an oxygen vacancy", "method": "Plane-wave PAW DFT in VASP 6.6.1, with the potentials In_d, Ga_d_GW, Zn, O and H, at 450 eV, in a periodic amorphous cell of about 72 metal atoms, made self-consistent at the one k-point (¼, ¼, ¼). Each run begins with a rough one in PBEsol, which in a charged cell gives a BRMIX warning, as it starts from neutral atoms. Every run is a single point at a structure that r²SCAN relaxed in our DFT code, in a cell that a learned potential had quenched. A defect's structure is a minimum from a search about one site. It needn't be the lowest there, nor its charge the stable one. The cell has one defect for about 100 O, and a uniform background cancels any charge. Its O are matched to the perfect film's by the least movement, which also names any vacant site, and a distance from the defect is from the nearest of that site and its H. The O K edge is the absorption of X-rays by one O's 1s electron, in the dipole approximation, as the mean of three polarisations. The cell is made self-consistent, without spin, with a whole 1s electron or half of one taken from that O and from the cell, in the meta-GGA r²SCAN or LAK. With that density held, the empty levels are found at four special k-points. A line's energy is its level, plus the cost in total energy of the whole hole in the same functional, plus one constant for each method, which puts crystalline ZnO's highest peak at 537.6 eV, the median of seven published spectra, which span 1.1 eV. Lines are Gaussians, 1 eV wide at half height, and there are no vibrations or excitations of a second electron. Everything is for 528 to 548 eV. The edge is where the cross-section first reaches 0.25 Mb, the mean energy is weighted by it, and a peak is a maximum that stands out by 3% of the highest. An initial-state shift is the depth of r²SCAN's 1s level with no hole, less the mean in the perfect cell. For that, the levels of the half of the atoms that lie furthest from the defect are aligned with the perfect cell's. The O is the hydroxyl's, or at a vacancy the one within 4 Å whose level the vacancy changes most, up or down. It's compared with the O at the same site of the perfect film. A film's spectrum would be the mean over all its O. The initial-state shifts aren't corrected for the charged defect's periodic images or background. In, Ga and Zn count as bonded to O within 2.65, 2.35 and 2.5 Å, and to H within 2.45, 2.2 and 2.25, and H to O within 1.3.", "film's_making": "The film is modelled by 8 cubic, periodic and stoichiometric cells of 174 atoms, with no surface and no hydrogen of their own. A learned potential cooled each from a melt, at 10 K/ps from 1,900 to 700 K, at no pressure. r²SCAN relaxed the cells to zero pressure, though a cube keeps a shear stress of about 1 GPa, and aged them: it put a vacancy (neutral, and +2) or a proton at each O, or a hydride beside each metal atom, relaxed, undid that and relaxed again, and kept any form that was over 0.04 eV lower with no O–O or metal–metal bond. A wider search can still find lower ones. A sputtered or ALD film isn't made so, and its structure may differ.", "known_errors": "At three sites in r²SCAN with a whole hole, a 3×3×3 mesh in place of the four k-points changed the cross-section by 1% on average, and moved the edge and peaks by at most 0.1 eV, though a faint peak can come or go. No larger cell was tried, and no second code has repeated a spectrum.", "lab_check": "Six measured peaks of crystalline β-Ga₂O₃, In₂O₃ and Mg(OH)₂ were compared with our nearest ones. On the scale that we had fixed beforehand, from the highest peaks of ZnO and MgO, r²SCAN's with a whole hole were 1.0 eV off on average, or 30% of the peaks' spacing, which misses our bar of 15%. That matched different peaks of MgO, so after seeing the spectra we set the scale here on ZnO alone. On it the miss is 0.5 eV (15%) with a whole hole in either functional, which is no fresh test. Half a hole does as well on the oxides, but gives no separate first peak in the hydroxide. The heights weren't checked, and we found no measured spectrum of a film like these or of a defect.", "series": "O K edges: oxygen vacancies in amorphous In–Ga–Zn oxide (In:Ga:Zn = 1:4:1)", "cell": {"name": "cell 1, site 158", "atoms_with_no_defect": "In12 Ga48 Zn12 O102", "side_Å": 12.91, "film's_density_g/cm³": 5.53}, "charge": "+2", "metals_about_the_vacant_site_in_the_perfect_film": "InGa2", "atoms_within_4_Å_of_the_defect_or_described_below,_by_their_numbers_in_this_cell,_xyz_in_Å": "the vacant site: 0.00 0.00 0.00; O 115: -1.93 -0.94 0.91; Ga 55: -2.19 -0.42 -1.01; In 1: -0.66 -0.16 2.42; O 82: -0.49 2.70 0.21; O 145: 0.94 1.16 2.40; Ga 45: 1.13 2.44 1.08; O 141: 1.75 0.36 -2.30; Ga 25: 2.82 0.09 -0.75; O 85: 2.42 1.87 -0.17; O 146: 2.99 -0.28 1.02; O 172: 0.77 -2.66 -1.70; O 83: 0.67 -1.74 2.69; O 132: -3.10 1.03 -0.28; Ga 53: -2.23 2.39 0.71; O 113: -2.03 0.53 -2.61; O 110: -2.21 -2.18 -1.44; O 134: -2.16 1.39 2.33; Ga 51: 2.37 -1.69 1.98; Ga 16: 1.61 -1.46 -2.85; O 159: -0.16 -1.31 -3.65; O 162: 3.27 -1.60 -1.53; Ga 36: -3.73 0.02 1.38", "O": "atom 162", "is": "the most changed O within 4 Å", "neighbours_(and_how_many_O_each_metal_has)": "Ga at 1.87 Å (4 O), Ga at 1.92 Å (4 O), Ga at 2.12 Å (5 O)", "from_the_defect_Å": 3.95, "in_the_perfect_film": "Ga at 1.81 Å (4 O), Ga at 1.94 Å (6 O), Ga at 1.98 Å (5 O)", "moved_from_there_Å": 0.38, "initial-state_shift_in_r²SCAN_eV": 0.37, "of_which_the_change_from_the_perfect_film_eV": 0.91, "absorption_in_the_perfect_film": {"cross-section_in_Mb_at_every_0.5_eV_from_528_eV": {"r²SCAN, whole hole": "0.00 0.00 0.00 0.00 0.00 0.00 0.02 0.05 0.12 0.26 0.50 0.71 0.88 1.08 1.02 0.80 0.67 0.63 0.64 0.70 0.78 0.81 0.88 0.85 0.71 0.70 0.72 0.69 0.66 0.63 0.59 0.52 0.44 0.33 0.26 0.23 0.25 0.27 0.26 0.24 0.24", "r²SCAN, half a hole": "0.00 0.00 0.00 0.00 0.00 0.01 0.03 0.07 0.12 0.23 0.38 0.53 0.74 1.02 1.08 0.93 0.77 0.69 0.66 0.71 0.77 0.87 1.05 1.00 0.91 0.93 0.93 0.93 0.90 0.89 0.83 0.71 0.55 0.41 0.34 0.32 0.33 0.31 0.29 0.28 0.29", "LAK, whole hole": "0.00 0.00 0.00 0.00 0.00 0.01 0.02 0.06 0.13 0.27 0.51 0.69 0.86 1.04 0.98 0.80 0.68 0.62 0.60 0.65 0.75 0.78 0.84 0.82 0.69 0.68 0.70 0.67 0.65 0.62 0.59 0.52 0.41 0.31 0.24 0.23 0.25 0.26 0.25 0.24 0.24"}, "peaks_in_eV_(and_Mb)": {"r²SCAN, whole hole": "534.6 (1.10), 539.2 (0.89), 540.9 (0.73)", "r²SCAN, half a hole": "534.8 (1.10), 539.1 (1.06)", "LAK, whole hole": "534.6 (1.05), 539.2 (0.85), 540.9 (0.70)"}, "edge_eV": {"r²SCAN, whole hole": 532.48, "r²SCAN, half a hole": 532.57, "LAK, whole hole": 532.44}, "mean_energy_eV": {"r²SCAN, whole hole": 538.85, "r²SCAN, half a hole": 539.34, "LAK, whole hole": 538.83}}, "absorption_with_the_defect": {"cross-section_in_Mb_at_every_0.5_eV_from_528_eV": {"r²SCAN, whole hole": "0.00 0.00 0.00 0.00 0.00 0.00 0.04 0.16 0.31 0.45 0.61 0.81 0.92 0.95 1.00 0.86 0.65 0.57 0.60 0.68 0.76 0.76 0.74 0.72 0.69 0.70 0.75 0.72 0.66 0.62 0.55 0.45 0.37 0.33 0.29 0.25 0.23 0.24 0.25 0.25 0.25", "r²SCAN, half a hole": "0.00 0.00 0.00 0.00 0.00 0.01 0.05 0.15 0.33 0.48 0.56 0.66 0.79 1.00 1.13 0.98 0.75 0.66 0.69 0.79 0.87 0.87 0.85 0.82 0.81 0.87 0.92 0.92 0.89 0.86 0.78 0.60 0.50 0.42 0.35 0.31 0.30 0.30 0.30 0.30 0.29", "LAK, whole hole": "0.00 0.00 0.00 0.00 0.00 0.01 0.07 0.21 0.33 0.46 0.61 0.78 0.86 0.90 0.95 0.80 0.62 0.58 0.61 0.67 0.71 0.70 0.70 0.71 0.68 0.67 0.70 0.68 0.62 0.58 0.54 0.46 0.37 0.33 0.29 0.25 0.24 0.25 0.25 0.25 0.25"}, "peaks_in_eV_(and_Mb)": {"r²SCAN, whole hole": "534.9 (1.00), 538.2 (0.77), 541.1 (0.75)", "r²SCAN, half a hole": "535.0 (1.13), 538.1 (0.88), 541.1 (0.93)", "LAK, whole hole": "534.9 (0.95), 538.0 (0.71), 541.1 (0.70)"}, "edge_eV": {"r²SCAN, whole hole": 531.79, "r²SCAN, half a hole": 531.8, "LAK, whole hole": 531.66}, "mean_energy_eV": {"r²SCAN, whole hole": 538.59, "r²SCAN, half a hole": 538.99, "LAK, whole hole": 538.58}}, "change_from_the_perfect_film_eV": {"edge": {"r²SCAN, whole hole": -0.69, "r²SCAN, half a hole": -0.77, "LAK, whole hole": -0.77}, "mean energy": {"r²SCAN, whole hole": -0.26, "r²SCAN, half a hole": -0.35, "LAK, whole hole": -0.25}}, "run_times": ["r²SCAN ground state, with core levels and field gradients, in VASP, 2 runs (173 to 174 atoms): 453 to 873 s each on 16 vCPUs (AMD EPYC).", "r²SCAN single point with a core hole, and its absorption at that density, in VASP, 2 runs (173 to 174 atoms): 2,785 to 3,565 s each on 16 vCPUs (AMD EPYC, Intel Xeon).", "r²SCAN single point with half a core hole, and its absorption at that density, in VASP, 2 runs (173 to 174 atoms): 2,442 to 3,352 s each on 16 vCPUs (AMD EPYC, Intel Xeon).", "LAK single point with a core hole, and its absorption at that density, in VASP, 2 runs (173 to 174 atoms): 2,565 to 3,390 s each on 16 vCPUs (AMD EPYC, Intel Xeon).", "LAK ground state, with core levels and field gradients, in VASP, 2 runs (173 to 174 atoms): 513 to 1,075 s each on 16 vCPUs (AMD EPYC)."]}